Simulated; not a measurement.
{"formula": "Sr2Pd3AuBi4", "space_group": "P-4m2", "property": "relaxed structure and formation energy", "method": {"name": "r²SCAN+rVV10", "program": "dft"}, "notes": ["A learned potential took the relaxation's first steps, and DFT finished it. No distortion of lower symmetry was looked for, except any that an order of spins or orbitals brings, so the crystal may be unstable against one.", "The values with spin–orbit coupling rest on a further run, with no atom moved. All the others leave it out. In our tests on four compounds of Pb, formation energies lay 0.12 eV per atom below measured enthalpies on average without the coupling, and 0.03 below with it.", "The hull is built from a list of measured and predicted phases of these elements, in the same method. Most of those were relaxed by a learned potential and then loosely by DFT, which in a few left the potential's cell as it was.", "In our tests the cohesive energies of 22 transition metals missed by 0.4 eV per atom on average, and a compound carries its elements' errors in proportion.", "Without spin–orbit coupling, which lowers free atoms of Tl, Pb, Bi and Po, the cohesive energy is too high.", "The states at the Fermi level are averaged over about 0.1 eV.", "A label such as Pd1 counts that element's sites, in the structure's order.", "Our list of phases has no other structure of this formula, so none was compared."], "structure": {"cell": {"a": 4.827, "c": 11.018}, "sites": [["Sr", "2g", 0, 0.5, 0.2367], ["Pd", "1a", 0, 0, 0], ["Pd", "2g", 0, 0.5, 0.6247], ["Au", "1b", 0.5, 0.5, 0], ["Bi", "1c", 0.5, 0.5, 0.5], ["Bi", "1d", 0, 0, 0.5], ["Bi", "2g", 0, 0.5, 0.8675]], "relaxed_in": "r²SCAN+rVV10", "before_relaxation": {"source": "a calculated one from the Alexandria database", "space_group": "P-4m2", "cell": {"a": 4.896, "c": 11.22}, "sites": [["Sr", "2g", 0, 0.5, 0.2352], ["Pd", "1a", 0, 0, 0], ["Pd", "2g", 0, 0.5, 0.6267], ["Au", "1b", 0.5, 0.5, 0], ["Bi", "1c", 0.5, 0.5, 0.5], ["Bi", "1d", 0, 0, 0.5], ["Bi", "2g", 0, 0.5, 0.8681]]}}, "values": {"formation_energy_eV_per_atom": -0.588, "energy_above_hull_meV_per_atom": 41, "cohesive_energy_eV_per_atom": 3.71, "band_gap_eV": 0.0, "states_at_fermi_level_per_eV_per_atom": 0.41, "unenhanced_sommerfeld_coefficient_mJ_per_K2_per_mol_of_atoms": 0.97, "density_g_per_cm3": 9.88, "volume_Å3_per_atom": 25.68, "magnetic_order": "none", "formation_energy_with_spin_orbit_eV_per_atom": -0.546, "band_gap_with_spin_orbit_eV": 0.0, "states_at_fermi_level_with_spin_orbit_per_eV_per_atom": 0.39, "dimensions_of_bonding": 3, "is_polar": false, "nearest_neighbours_Å": {"Pd–Bi": 2.68, "Au–Bi": 2.82, "Sr–Pd": 3.55}, "neighbours": {"Sr": "6 Pd (2 at 3.55 and 4 at 3.74 Å), 2 Au at 3.55 Å and 8 Bi (4 at 3.60 and 4 at 3.77 Å) [1 more Bi at 4.07 Å]", "Pd1": "4 Bi at 2.82 Å, 4 Au at 3.41 Å and 4 Sr at 3.55 Å", "Pd2": "5 Bi (1 at 2.68 and 4 at 2.78 Å) and 4 Sr at 3.74 Å", "Au": "4 Bi at 2.82 Å, 4 Pd at 3.41 Å and 4 Sr at 3.55 Å", "Bi1 and Bi2": "4 Pd at 2.78 Å, 4 Bi at 3.41 Å and 4 Sr at 3.77 Å [distorted cuboctahedron]", "Bi3": "3 Pd (1 at 2.68 and 2 at 2.82 Å), 2 Au at 2.82 Å and 4 Sr at 3.60 Å [1 more Sr at 4.07 Å]"}, "lowest_mixture_of_other_formulas": [{"formula": "SrPd2Bi2", "space_group": "P2_1/m", "share_of_atoms": 0.5, "formation_energy_eV_per_atom": -0.637, "structure_is_from": "the Materials Project"}, {"formula": "SrAuBi", "space_group": "P6_3/mmc", "share_of_atoms": 0.3, "formation_energy_eV_per_atom": -0.83}, {"formula": "PdBi", "space_group": "P6_3/mmc", "share_of_atoms": 0.2, "formation_energy_eV_per_atom": -0.306, "structure_is_from": "the Materials Project"}], "energy_above_that_mixture_meV_per_atom": 41}, "notes_on_the_results": {"notes": ["The formation energy is relative to fcc Sr (ferromagnetic in r²SCAN+rVV10, unlike the real metal; the moments lower that metal by about 8 meV per Sr atom), fcc Pd (ferromagnetic in r²SCAN+rVV10, unlike the real metal; the moments lower that metal by about 10 meV per Pd atom), fcc Au and rhombohedral Bi.", "No lower state came from starting with parallel spins."], "on_the_method": {"known_error": "On compounds with a large volume per atom in our tests, it missed measured formation enthalpies by 0.06 eV per atom and volumes by 1.7% on average. Its competing phases and elements may have used any of our builds. Put on one zero, their energies agreed within 0.13 meV per atom in nine of ten, but about one magnetic run in fifty ended in another state."}}, "run_times": {"relaxation_and_ground_state": ["The learned potential PET-MAD, first guess at the structure, which DFT may not use (10 atoms): 15 s on 4 vCPUs (AMD EPYC).", "r²SCAN+rVV10 single point, 5 runs (10 atoms): from 12 s (128 k-points, light settings) to 29 s (384 k-points) on 4 vCPUs (AMD EPYC), summing to 98 s.", "r²SCAN+rVV10 relaxation (10 atoms, 144 k-points, 5 steps): 13 s on 16 vCPUs (AMD EPYC).", "r²SCAN+rVV10 single point with band energies (10 atoms, 192 k-points, bands at 101 k-points): 25 s on 16 vCPUs (AMD EPYC).", "r²SCAN+rVV10 single point with density of states (10 atoms, 72 k-points, 576-point k-mesh for the density of states): 10 s on 16 vCPUs (AMD EPYC).", "r²SCAN+rVV10+SOC single point with density of states (10 atoms, 72 k-points, 576-point k-mesh for the density of states): 35 s on 16 vCPUs (AMD EPYC).", "Together these used 30 vCPU-minutes."]}}